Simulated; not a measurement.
{"formula": "Ba2AlF7", "space_group": "C2/c", "property": "relaxed structure and formation energy", "method": {"name": "r²SCAN", "program": "dft", "known_error": "On oxides and halides in our tests, it missed measured formation enthalpies by 0.07 eV per atom and volumes by 1% on average. Its competing phases and elements may have used one too. Put on one zero, their energies agreed within 0.13 meV per atom in nine of ten, but about one magnetic run in fifty ended in another state."}, "notes": ["A learned potential took the relaxation's first steps, and DFT finished it. No distortion of lower symmetry was looked for, except any that an order of spins or orbitals brings, so the crystal may be unstable against one.", "The hull is built from a list of measured and predicted phases of these elements, in the same method. Most of those were relaxed by a learned potential and then loosely by DFT, which in a few left the potential's cell as it was.", "A label such as F1 counts that element's sites, in the structure's order.", "The formation energy is relative to bcc Ba, fcc Al and F₂ molecules.", "Our list of phases has no other structure of this formula, so none was compared.", "The gap of a halide in r²SCAN is typically 25 to 35% too narrow, by our tests."], "values": {"formation_energy_eV_per_atom": -4.041, "energy_above_hull_meV_per_atom": 78, "cohesive_energy_eV_per_atom": 5.42, "band_gap_eV": 7.52, "gap_is_direct": true, "least_direct_gap_eV": 7.52, "density_g_per_cm3": 4.52, "volume_Å3_per_atom": 15.95, "magnetic_order": "none", "dimensions_of_bonding": 3, "is_polar": false, "nearest_neighbours_Å": {"Al–F": 1.72, "Ba–F": 2.66}, "neighbours": {"Ba": "9 F at 2.66 to 2.99 Å [1 more F at 3.55 Å]", "Al": "5 F (2 at 1.72, 1 at 1.74 and 2 at 1.78 Å) [AlF₅ trigonal bipyramid]", "F1": "1 Al at 1.74 Å and 2 Ba at 2.76 Å", "F2": "1 Al at 1.72 Å and 2 Ba at 2.67 and 2.99 Å", "F3": "4 Ba at 2.67 to 2.89 Å", "F4": "1 Al at 1.78 Å and 2 Ba at 2.66 and 2.71 Å"}, "shortest_distances_of_other_pairs_Å": {"Ba–Al": 3.75, "Ba–Ba": 4.0}, "lowest_mixture_of_other_formulas": [{"formula": "Ba3Al2F12", "space_group": "Pnnm", "share_of_atoms": 0.85, "formation_energy_eV_per_atom": -4.107, "structure_is_from": "the Materials Project"}, {"formula": "BaF2", "space_group": "Fm-3m", "share_of_atoms": 0.15, "formation_energy_eV_per_atom": -4.183, "structure_is_from": "the Materials Project"}], "energy_above_that_mixture_meV_per_atom": 78}, "structure": {"cell": {"a": 12.154, "b": 8.243, "c": 8.704, "beta": 132.98}, "sites": [["Ba", "8f", 0.1564, 0.1582, 0.218], ["Al", "4e", 0, 0.5865, 0.25], ["F", "4e", 0, 0.375, 0.25], ["F", "8f", 0.0951, 0.2929, 0.7113], ["F", "8f", 0.138, 0.0854, 0.4995], ["F", "8f", 0.1529, 0.4209, 0.028]], "relaxed_in": "r²SCAN", "before_relaxation": {"source": "a calculated one from the Alexandria database", "space_group": "C2/c", "cell": {"a": 12.313, "b": 8.336, "c": 8.848, "beta": 132.5}, "sites": [["Ba", "8f", 0.1572, 0.1566, 0.2195], ["Al", "4e", 0, 0.5868, 0.25], ["F", "4e", 0, 0.3755, 0.25], ["F", "8f", 0.0962, 0.2948, 0.712], ["F", "8f", 0.1342, 0.0839, 0.4969], ["F", "8f", 0.1513, 0.4198, 0.0255]]}}, "notes_on_the_results": {"notes": ["Through its 9 F, Ba shares a face with 1 Ba, edges with 6 Ba and 1 Al, and corners with 2 Ba and 3 Al. Through its 5 F, Al shares edges with 2 Ba, and corners with 6 Ba.", "No moments survive from a start with parallel spins.", "The band gap is direct, at Γ."]}, "run_times": {"relaxation_and_ground_state": ["The learned potential PET-MAD, first guess at the structure, which DFT may not use (20 atoms): 13 s on 4 vCPUs (AMD EPYC).", "r²SCAN single point (20 atoms, 3×3×3 k-mesh, spin-polarised): 17 s on 4 vCPUs (AMD EPYC).", "r²SCAN single point (20 atoms, 5×5×5 k-mesh): 10 s on 16 vCPUs (AMD EPYC).", "r²SCAN relaxation (20 atoms, 3×3×3 k-mesh, 5 steps): 8 s on 16 vCPUs (AMD EPYC).", "r²SCAN single point with band energies (20 atoms, 3×3×3 k-mesh, bands at 75 k-points): 11 s on 16 vCPUs (AMD EPYC).", "r²SCAN single point with band energies (20 atoms, 3×3×3 k-mesh, bands at 5 k-points): 11 s on 4 vCPUs (AMD EPYC).", "Together these used 10 vCPU-minutes."]}}